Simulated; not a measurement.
{"formula": "CsI", "space_group": "Pm-3m", "property": "the bulk modulus, at the volume where the RPA's energy is least", "method": {"name": "the RPA on the bulk modulus, starting from the crystal as relaxed in r²SCAN+rVV10", "program": "VASP 6.6.1; our DFT code", "by_quantity": ["bulk modulus: RPA"], "in_general": "Exact exchange plus correlation in the random-phase approximation (RPA), on r²SCAN's orbitals, at five volumes, without vibrations. The ground state's own method gives the curve's shape. Against measurements listed by Goldzak et al. (2022) and Levämäki et al. (2014), it missed on average by 2% for seven simple insulators, 4% for ten nonmagnetic transition metals and 7% for five soft metals. r²SCAN missed by 3, 8 and 6%. VASP gives the exchange and correlation energies, or our DFT code for a soft metal, and in a check the other repeats them. Our own scripts choose the cells, combine and extrapolate the runs, and fit the curve.", "caveats": ["The error is judged from the energies' scatter and their changes with the settings, and from the error of the volume, on which a modulus depends steeply. It leaves out the RPA's own error."]}, "notes": ["VASP calculated the energy by the RPA, with exact exchange, on r²SCAN's orbitals, at 38.22, 42.24, 46.68, 51.59 and 57.02 Å³ per atom.", "The error is judged from the energies' scatter and their changes with the settings, and from the error of the volume, on which a modulus depends steeply. It leaves out the RPA's own error. The calculations went as far as 64 k-points."], "structure": {"cell": {"a": 4.537}, "sites": [["Cs", "1a", 0, 0, 0], ["I", "1b", 0.5, 0.5, 0.5]], "relaxed_in": "r²SCAN+rVV10", "starting_structure": "a measured one from the Crystallography Open Database"}, "values": {"bulk_modulus_by_the_RPA_in_GPa": 15}, "notes_on_the_results": {"notes": ["Bulk modulus by the RPA: 15 ± 1 GPa, at zero pressure and without vibrations. That is at 46.37 Å³ per atom, where its energy is least.", "From the same cells r²SCAN+rVV10 gives 14 GPa, at its own 46.68 Å³ per atom. The two methods' own moduli differ by no more than the error, so this doesn't settle which is the larger.", "At those volumes the RPA's energy lies 95, 18, 0, 21 and 71 meV per atom above the lowest of them, and r²SCAN+rVV10's figures are 104, 23, 0, 19 and 69.", "r²SCAN+rVV10's curve is scaled and tilted to fit the RPA's energies, which scatter about it by 1.1 meV per atom. The symmetry is kept, so nothing here tests whether the crystal is stable."], "on_the_method": {"uncertainty_of_the_calculation": {"bulk modulus": "0.8 GPa"}}}, "run_times": {"this_calculation": ["Our DFT code, r²SCAN+rVV10 relaxation in a fixed cell, 5 runs (2 atoms, 500 k-points, 1 step): 2 to 10 s each on 4 vCPUs, summing to 24 s."]}}